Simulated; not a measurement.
{"formula": "BaSe", "space_group": "Pm-3m", "property": "effective masses", "method": {"name": "r²SCAN+rVV10 without spin–orbit coupling or phonons, as the bare bands' conductivity masses, averaged over each edge's carriers at 300 K", "program": "The DFT code and BoltzTraP2 26.3.1", "known_error": "In our tests against HSE06 with spin–orbit coupling, r²SCAN's mean masses were 8% off for the electrons of 12 semiconductors and 13% off for the holes of nine, which were mostly too light."}, "notes": ["The distance to the next band is the least at one k-point, among the states within 0.1 eV of the edge.", "The remaining notes are on the crystal's structure and ground state.", "A real form can lie above another if it is made at high pressure or temperature. DFT can also misrank two forms, as r²SCAN puts rutile above anatase, and hcp Co above bcc.", "The gap in r²SCAN+rVV10 is typically 20 to 30% too narrow, by our tests."], "structure": {"cell": {"a": 3.953}, "sites": [["Ba", "1a", 0, 0, 0], ["Se", "1b", 0.5, 0.5, 0.5]], "relaxed_in": "r²SCAN+rVV10", "starting_structure": "a calculated one from the Materials Project"}, "values": {"electron_mass_mₑ": 0.42, "electron_density_of_states_mass_mₑ": 0.83, "effective_density_of_conduction_states_at_300_K_per_cm3": 1.9e+19, "conduction_bottom_at": "Γ", "distance_to_the_next_conduction_band_eV": 0.0, "hole_mass_mₑ": 0.43, "hole_density_of_states_mass_mₑ": 1.2, "effective_density_of_valence_states_at_300_K_per_cm3": 3.4e+19, "valence_top_at": "M", "distance_to_the_next_valence_band_eV": 1.46}, "ground_state": {"method": "r²SCAN+rVV10", "program": "dft", "energy_above_hull_meV_per_atom": 154, "magnetic_order": "none"}, "notes_on_the_results": {"notes": ["Two bands meet at the conduction bottom.", "The remaining notes are on the crystal's structure and ground state.", "The crystal lies 154 meV per atom above another structure of this formula, a measured one (COD 9008601) in space group Fm-3m."]}, "run_times": {"this_property": ["r²SCAN+rVV10 single point with band energies, 6 runs (2 atoms, 128 k-points): from 3 s (bands at 44 k-points) to 6 s (bands at 320 k-points) on 4 vCPUs (AMD EPYC), summing to 27 s.", "BoltzTraP2, band interpolation and Boltzmann transport (2 atoms, 5 bands, 557 irreducible k-points): 28 s on 4 vCPUs (AMD EPYC).", "Together these used 3.7 vCPU-minutes."]}}